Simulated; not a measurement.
{"formula": "BeP2", "space_group": "P2_1/c", "property": "band gap under pressure", "method": {"name": "r²SCAN, from cells of slightly less and more volume with the shape and atoms relaxed, at 0 K", "program": "dft", "known_error": "In our tests of r²SCAN on nine mostly stiff crystals without moments, the gap's dE/d ln V was on average 1.0 eV from the measured one and its dE/dP 7 meV per GPa, though a soft crystal's error per GPa can be many times that."}, "notes": ["The remaining notes are on the crystal's structure and ground state.", "The gap in r²SCAN is typically 20 to 30% too narrow, by our tests."], "structure": {"cell": {"a": 8.202, "b": 6.884, "c": 7.078, "beta": 102.45}, "sites": [["Be", "4e", 0.0906, 0.2495, 0.3974], ["Be", "4e", 0.3876, 0.5944, 0.2224], ["P", "4e", 0.057, 0.7464, 0.8894], ["P", "4e", 0.2367, 0.5129, 0.4303], ["P", "4e", 0.24, 0.5105, 0.9386], ["P", "4e", 0.3889, 0.5808, 0.7213]], "relaxed_in": "r²SCAN", "starting_structure": "a guess, made by putting other elements into another crystal's structure, and relaxing or resizing it with learned potentials"}, "values": {"gap_slope_with_pressure_meV_per_GPa": -17.0, "gap_slope_with_log_volume_eV": 1.48, "least_direct_gap_slope_with_log_volume_eV": 1.12, "hydrostatic_bulk_modulus_GPa": 86.8}, "ground_state": {"method": "r²SCAN", "program": "dft", "energy_above_hull_meV_per_atom": 0, "band_gap_eV": 1.23, "magnetic_order": "none"}, "notes_on_the_results": {"notes": ["With 2% less and more volume (steps of 0.02 in ln V), and the shape and atoms relaxed, the pressure changes by +1.80 and −1.67 GPa, which is a bulk modulus of 86.8 GPa. Each 1% of volume changes a by 0.33%, b by 0.33% and c by 0.33%, and the angles too.", "The r²SCAN gap changes by −30 meV when squeezed and by +29 meV when stretched, so dE/d ln V is 1.48 eV and dE/dP is −17.0 meV per GPa.", "The least direct gap changes by −22 meV when squeezed and by +22 meV when stretched, so its dE/d ln V is 1.12 eV and its dE/dP is −12.9 meV per GPa."]}, "run_times": {"this_property": ["r²SCAN relaxation in a fixed cell, 7 runs (24 atoms, 120 k-points): from 11 s (1 step) to 22 s (4 steps) on 16 vCPUs (AMD EPYC), summing to 2.1 min.", "r²SCAN single point with band energies, 3 runs (24 atoms, 24 k-points, bands at 36 k-points): 7 to 9 s each on 16 vCPUs (AMD EPYC), summing to 24 s.", "Together these used 40 vCPU-minutes."]}}